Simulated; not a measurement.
{"formula": "Li2Sc2ZrSe6", "space_group": "C2/m", "property": "relaxed structure and formation energy", "method": {"name": "r²SCAN", "program": "dft", "known_error": "On compounds other than oxides and halides in our tests, it missed measured formation enthalpies by 0.06 eV per atom and volumes by 1.6% on average. Its competing phases and elements may have used any of our builds. Put on one zero, their energies agreed within 0.13 meV per atom in nine of ten, but about one magnetic run in fifty ended in another state."}, "notes": ["A learned potential took the relaxation's first steps, and DFT finished it. No distortion of lower symmetry was looked for, except any that an order of spins or orbitals brings, so the crystal may be unstable against one.", "The hull is built from a list of measured and predicted phases of these elements, in the same method. Most of those were relaxed by a learned potential and then loosely by DFT, which in a few left the potential's cell as it was.", "In our tests the cohesive energies of 22 transition metals missed by 0.4 eV per atom on average, and a compound carries its elements' errors in proportion.", "A label such as Se1 counts that element's sites, in the structure's order.", "Our list of phases has no other structure of this formula, so none was compared.", "The gap in r²SCAN is typically 20 to 30% too narrow, by our tests."], "structure": {"cell": {"a": 6.675, "b": 11.521, "c": 6.819, "beta": 108.9}, "sites": [["Li", "4g", 0, 0.1657, 0], ["Sc", "4h", 0, 0.3334, 0.5], ["Zr", "2c", 0, 0, 0.5], ["Se", "4i", 0.2513, 0, 0.2605], ["Se", "8j", 0.2443, 0.1664, 0.7395]], "relaxed_in": "r²SCAN", "before_relaxation": {"source": "a calculated one from the Alexandria database", "space_group": "C2/m", "cell": {"a": 6.679, "b": 11.528, "c": 6.855, "beta": 108.83}, "sites": [["Li", "4g", 0, 0.1658, 0], ["Sc", "4h", 0, 0.3333, 0.5], ["Zr", "2c", 0, 0, 0.5], ["Se", "4i", 0.2516, 0, 0.2589], ["Se", "8j", 0.2455, 0.1666, 0.7411]]}}, "values": {"formation_energy_eV_per_atom": -1.753, "energy_above_hull_meV_per_atom": 8, "cohesive_energy_eV_per_atom": 4.67, "band_gap_eV": 1.17, "gap_is_direct": false, "least_direct_gap_eV": 1.84, "density_g_per_cm3": 4.48, "volume_Å3_per_atom": 22.55, "magnetic_order": "none", "dimensions_of_bonding": 3, "is_polar": false, "nearest_neighbours_Å": {"Zr–Se": 2.69, "Sc–Se": 2.7, "Li–Se": 2.77}, "neighbours": {"Li": "6 Se (4 at 2.77 and 2 at 2.80 Å) [LiSe₆ octahedron]", "Sc": "6 Se (2 at 2.70, 2 at 2.71 and 2 at 2.72 Å) [ScSe₆ octahedron]", "Zr": "6 Se (2 at 2.69 and 4 at 2.70 Å) [ZrSe₆ octahedron]", "Se1": "1 Zr at 2.69 Å, 2 Sc at 2.71 Å and 2 Li at 2.77 Å", "Se2": "1 Zr at 2.70 Å, 2 Sc at 2.70 and 2.72 Å and 2 Li at 2.77 and 2.80 Å"}, "shortest_distances_of_other_pairs_Å": {"Li–Li": 3.82, "Sc–Sc": 3.84, "Sc–Zr": 3.84, "Li–Zr": 3.91, "Li–Sc": 3.92}, "lowest_mixture_of_other_formulas": [{"formula": "LiScSe2", "space_group": "R-3m", "share_of_atoms": 0.727, "formation_energy_eV_per_atom": -1.831, "structure_is_by_analogy": true}, {"formula": "ZrSe2", "space_group": "P-3m1", "share_of_atoms": 0.273, "formation_energy_eV_per_atom": -1.577, "structure_is_from": "the Materials Project"}], "energy_above_that_mixture_meV_per_atom": 8}, "notes_on_the_results": {"notes": ["Through its 6 Se, Li shares edges with 3 Li, 4 Sc and 2 Zr, and corners with 4 Sc and 2 Zr. Through its 6 Se, Sc shares edges with 4 Li, 3 Sc and 3 Zr, and corners with 4 Li. Through its 6 Se, Zr shares edges with 4 Li and 6 Sc, and corners with 4 Li.", "The formation energy is relative to bcc Li, hcp Sc (ferromagnetic in r²SCAN, unlike the real metal; the moments lower that metal by about 40 meV per Sc atom), ω-Zr (lower in r²SCAN than its usual form) and trigonal Se.", "No moments survive from a start with parallel spins.", "The band gap is indirect, from Γ to the zone-boundary point k = (0.5, 0.5, −0.5). The least direct gap lies at a point near k = (0, 0.74, 0). Here k is in the reciprocal axes of the conventional cell."]}, "run_times": {"relaxation_and_ground_state": ["The learned potential PET-MAD, first guess at the structure, which DFT may not use (11 atoms): 9 s on 4 vCPUs (AMD EPYC).", "r²SCAN single point, 2 runs (11 atoms): 15 s (36 k-points, spin-polarised) and 18 s (180 k-points) on 4 vCPUs (Intel Xeon).", "r²SCAN relaxation (11 atoms, 36 k-points, 4 steps): 16 s on 4 vCPUs (Intel Xeon).", "r²SCAN single point with band energies (11 atoms, 36 k-points, bands at 88 k-points): 6 s on 16 vCPUs (Intel Xeon).", "r²SCAN single point with band energies (11 atoms, 36 k-points, bands at 68 k-points): 30 s on 4 vCPUs (Intel Xeon).", "Together these used 7.5 vCPU-minutes."]}}